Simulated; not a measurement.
{"formula": "Zn3In3Ga8", "space_group": "Immm", "property": "Bader charges", "method": {"name": "r²SCAN, with Bader's analysis of the density", "program": "our DFT code", "known_error": "In our tests on over 100 crystals, our DFT code's and VASP's mean charges of an element differed by 0.01 e in the median, and by about 0.3 e at most, in perchlorates, where our DFT code's match a calculation with all the electrons."}, "notes": ["Sites are numbered by element in the order of the structure's list, and are given only where an element's atoms differ by 0.05 e or more.", "A Bader charge is not an oxidation state: in a salt it's usually smaller, and in an alloy it also counts how the atoms share the space.", "Our own script averages the atoms' charges, and gives any maximum of the density on a bond between two like atoms of a non-metal or metalloid to those atoms.", "Electrons between the atoms, as in an electride, count as an atom's unless the density has a maximum there."], "values": {"mean_charges_e": {"Zn": -0.01, "In": 0.29, "Ga": -0.11}, "charges_of_unlike_sites_e": {"In1": 0.33, "In2": 0.28}, "mean_basin_volumes_Å3": {"Zn": 16.0, "In": 22.8, "Ga": 18.9}}, "structure": {"cell": {"a": 4.206, "b": 10.352, "c": 12.291}, "sites": [["Zn", "2a", 0, 0, 0], ["Zn", "4h", 0, 0.3052, 0.5], ["In", "2d", 0.5, 0, 0.5], ["In", "4j", 0.5, 0, 0.1835], ["Ga", "8l", 0, 0.1257, 0.3411], ["Ga", "8l", 0, 0.2112, 0.138]], "relaxed_in": "r²SCAN", "starting_structure": "a calculated one from the Alexandria database"}, "ground_state": {"method": "r²SCAN", "program": "our DFT code", "energy_above_hull_meV_per_atom": 71, "magnetic_order": "none"}, "run_times": {"this_property": ["Our DFT code, r²SCAN single point with Bader charges (14 atoms, 324 k-points): 23 s on 16 vCPUs (Intel Xeon)."]}}